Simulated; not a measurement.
{"formula": "BaAlSi5O2N7", "space_group": "P1", "property": "lattice thermal conductivity", "of": {"temperature_K": 600}, "method": {"name": "the phonons' Boltzmann equation with three-phonon, four-phonon and isotope scattering, and wave-like tunnelling between branches, on forces from r²SCAN", "program": "The DFT code, phono3py 4.13 and FourPhonon 1.3, with our own scripts for the force constants", "known_error": "In our test of r²SCAN near 300 K on 44 crystals that are bonded in three dimensions, it lay typically 13% above single crystals' measured values and 50% above polycrystals', and one in ten was off by a factor of 2."}, "notes": ["The crystal is taken as perfectly ordered, and any mixing of its elements on one kind of site, as in a solid solution, would usually lower the conductivity, and greatly if their masses differ widely.", "The conductivity is a mean over directions, for the perfect lattice as it is at 0 K, whether or not that survives to this temperature.", "The force constants were fitted to the forces in 296 randomly displaced supercells, with Born charges found by perturbation theory with r²SCAN.", "The strongest bonds set the cubic forces' share, which says little of a loosely held atom.", "The carriers' medians are weighted by the heat that each mode carries, and that of the free path needn't be the product of the other two. These medians follow whichever modes still carry the heat, so more scattering can raise them.", "Branches are counted from the lowest at each wavevector.", "The phonons' mesh has 441 wavevectors, and a listed mode's share of the heat is that of all its equivalent wavevectors together. The modes nearest Γ also stand for the longer waves that the mesh misses, so their shares, and those of the lowest frequencies, depend on the mesh. The four-phonon rates are sampled at random, so the lifetime and share of a mode that is scattered mostly that way can be far off.", "Tunnelling between branches is in the conductivity, and is left out of the shares of the heat and of the medians.", "Wavevectors q are in the reciprocal axes of the conventional cell.", "The remaining notes are on the crystal's structure and ground state.", "The gap in r²SCAN is typically 20 to 30% too narrow, by our tests."], "structure": {"cell": {"a": 4.897, "b": 6.78, "c": 6.821, "alpha": 74.51, "beta": 69.67, "gamma": 69.05}, "sites": [["Ba", "1a", 0, 0, 0], ["Al", "1a", 0.6222, 0.5063, 0.1564], ["Si", "1a", 0.1222, 0.3089, 0.3432], ["Si", "1a", 0.2879, 0.8325, 0.4861], ["Si", "1a", 0.3041, 0.4394, 0.8636], ["Si", "1a", 0.6166, 0.1175, 0.5443], ["Si", "1a", 0.792, 0.632, 0.6676], ["O", "1a", 0.4166, 0.7503, 0.2563], ["O", "1a", 0.8739, 0.4753, 0.4996], ["N", "1a", 0.0155, 0.0753, 0.4591], ["N", "1a", 0.0393, 0.4202, 0.1075], ["N", "1a", 0.115, 0.6594, 0.6928], ["N", "1a", 0.4388, 0.1998, 0.7807], ["N", "1a", 0.4883, 0.2759, 0.3293], ["N", "1a", 0.5721, 0.5298, 0.8965], ["N", "1a", 0.5716, 0.8688, 0.5577]], "relaxed_in": "r²SCAN", "starting_structure": "a calculated one from the Materials Project"}, "values": {"conductivity_W_per_m_K": 4.2, "conductivity_by_axis_W_per_m_K": {"a": 4.6, "b": 4.1, "c": 3.9}, "principal_conductivities_W_per_m_K": [3.9, 4.2, 4.7], "isotopically_pure_conductivity_W_per_m_K": 4.2, "conductivity_in_100_nm_grains_W_per_m_K": 3.7, "conductivity_by_axis_within_one_100_nm_grain_W_per_m_K": {"a": 4.3, "b": 3.6, "c": 3.4}, "frequency_below_which_heat_is_carried_in_100_nm_grains_cm-1": {"50%": 220, "90%": 539}, "percent_of_heat_by_the_lowest_three_branches_in_100_nm_grains": 15, "lattice_thermal_diffusivity_mm2_per_s": 1.5, "isochoric_heat_capacity_MJ_per_m3_K": 2.85, "heat_carriers": {"median_free_path_nm": 4.0, "median_speed_km_per_s": 3.0, "median_lifetime_ps": 1.4, "percent_of_heat_capacity_that_carries_half_the_heat": 5.3}, "frequency_below_which_heat_is_carried_cm-1": {"50%": 197, "90%": 513}, "percent_of_heat_by_frequency_cm-1": {"0 to 100": 28, "100 to 200": 23, "200 to 300": 18, "300 to 400": 12, "400 to 500": 8, "500 to 600": 6, "over 600": 5}, "percent_of_heat_by_branch": {"1": 8, "2": 12, "3": 4, "4": 9, "5": 8, "6": 5, "7 to 48": 54}, "modes_that_carry_the_most_heat": [{"branch": 2, "at": "q = (0, 1/7, 0)", "equivalent_wavevectors": 2, "frequency_cm-1": 38, "speed_km_per_s": 4.2, "lifetime_ps": 35, "percent_of_heat": 3.0}, {"branch": 2, "at": "q = (0, 0, 1/7)", "equivalent_wavevectors": 2, "frequency_cm-1": 36, "speed_km_per_s": 4.4, "lifetime_ps": 30, "percent_of_heat": 2.7}, {"branch": 2, "at": "q = (1/9, 0, 0)", "equivalent_wavevectors": 2, "frequency_cm-1": 43, "speed_km_per_s": 4.2, "lifetime_ps": 17, "percent_of_heat": 1.5}, {"branch": 1, "at": "q = (1/9, 0, 1/7)", "equivalent_wavevectors": 2, "frequency_cm-1": 39, "speed_km_per_s": 3.6, "lifetime_ps": 24, "percent_of_heat": 1.5}, {"branch": 1, "at": "q = (0, 1/7, 0)", "equivalent_wavevectors": 2, "frequency_cm-1": 33, "speed_km_per_s": 3.6, "lifetime_ps": 22, "percent_of_heat": 1.4}, {"branch": 1, "at": "q = (0, 1/7, 1/7)", "equivalent_wavevectors": 2, "frequency_cm-1": 38, "speed_km_per_s": 3.2, "lifetime_ps": 29, "percent_of_heat": 1.3}, {"branch": 3, "at": "q = (0, 0, 1/7)", "equivalent_wavevectors": 2, "frequency_cm-1": 61, "speed_km_per_s": 5.4, "lifetime_ps": 7.7, "percent_of_heat": 1.1}, {"branch": 2, "at": "q = (0, 1/7, 1/7)", "equivalent_wavevectors": 2, "frequency_cm-1": 44, "speed_km_per_s": 3.6, "lifetime_ps": 18, "percent_of_heat": 1.1}], "heat_capacity_weighted_anharmonic_linewidth_percent_of_frequency": 2.0, "cubic_forces_at_classical_thermal_displacements_percent_of_harmonic": 16, "four_phonon_percent_of_heat_carrying_phonons_scattering": 16, "tunnelling_percent_of_conductivity": 16}, "ground_state": {"method": "r²SCAN", "program": "dft", "energy_above_hull_meV_per_atom": 0, "magnetic_order": "none"}, "notes_on_the_results": {"notes": ["The direction of the lowest principal value lies 29° from c.", "The conductivity would be 19% higher without four-phonon scattering, and 1% lower in the relaxation-time approximation.", "Our own correction for the longest sound waves, which phono3py's mesh samples poorly, gives 7% of the conductivity.", "The grains' walls are taken to scatter every phonon. The conductivity in grains includes 0.67 W/(m K) of tunnelling, which was calculated again with the walls' scattering added to the modes' widths. The values by axis within one grain include tunnelling.", "Tunnelling isn't calculated again for the mean values without four-phonon scattering and with one isotope of each element, but is held at 0.66 W/(m K).", "By the fitted force constants, the lowest optical mode at Γ is 58 cm⁻¹, with 67% of its kinetic energy on Ba, 15% on Si and 13% on N; and the lowest mode of the waves that double the cell, at q = (0, 0, 1/2), is 45 cm⁻¹, with 97% of its kinetic energy on Ba. A mode can be low because its atoms are heavy, so these shares needn't show which atom is held most loosely.", "A separate calculation of its harmonic spectrum, by frozen waves, found no imaginary mode at its own wavevectors."]}, "run_times": {"this_property": ["Drawing of randomly displaced supercells: 7 s on 4 vCPUs (AMD EPYC).", "r²SCAN single point, 170 runs: from 10 s (48 atoms, 4 k-points) to 24 s (48 atoms, 2×2×2 k-mesh) on 4 vCPUs (AMD EPYC), summing to 47 min.", "r²SCAN single point, 130 runs: from 5 s (80 atoms, 4 k-points) to 16 s (80 atoms, 2×2×2 k-mesh) on 16 vCPUs (AMD EPYC), summing to 19 min.", "r²SCAN DFPT permittivity and Born charges with their ground state (16 atoms, 60 k-points, further k-points of its own for the field's response): 15 s on 16 vCPUs (AMD EPYC).", "phono3py and FourPhonon, phonon Boltzmann transport with three-phonon scattering and randomly sampled four-phonon processes, after a fit of force constants to given forces (16 atoms, 441 three-phonon q-points): 43 min on 32 vCPUs (AMD EPYC).", "Together these used 31 vCPU-hours."]}}